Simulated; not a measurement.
{"film": "TiSi2", "face": "C54-TiSi₂(131)", "precursor": "Ti(N(CH3)2)2Cl2", "co_reactants": ["Si3H8"], "about": "A calculated cycle of thermal atomic layer deposition (ALD), in growth on one face of the film itself, so it says nothing of nucleation on another material. Its values are calculated, and use a measurement only where they say so. The precursor and the process may never have been tried, and volatility wasn't calculated. * marks an adsorbed species, (g) a gas and (s) a solid. Formulas show which atoms are joined, and no multiple bonds.", "caveat": "In rev-vdW-DF2's tests of this slab with Cl, CO and an adatom, a finer k-mesh than the energies' moved an energy of adsorption by up to 0.01 eV (0.8%), a wider cell (where the site was the same) by 0.008 eV (0.5%), and more held layers by 0.01 eV (0.7%), where the percentages are of those energies' mean size. By rev-vdW-DF2's static energies this ending would take up more Si even at the film's Si-poor limit, so a lone fragment here binds to a face that would probably be partly covered. The film is taken to be this form of the crystal, though it may grow in another, or be amorphous.", "series": ["Thermal ALD on C54-TiSi₂(131) with Si3H8, in which the metal's precursor changes", "Thermal ALD on C54-TiSi₂(131) from Ti(N(CH3)2)2Cl2, in which the co-reactant changes", "Thermal ALD from Ti(N(CH3)2)2Cl2 and Si3H8, in which the film or its face changes"], "conditions": "Ti(N(CH3)2)2Cl2 at 10 Pa for 2 s, then Si3H8 at 100 Pa for 10 s, each followed by 5 s in vacuum.", "method": {"slab": "The slab was cut from the crystal at rev-vdW-DF2's lattice (a = 4.805, b = 8.267, c = 8.541 Å), and is 7.5 Å thick, with its lowest 50% of atoms held and Si and Ti outermost. In rev-vdW-DF2 its surface energy is 10% above that of the lowest face that was tried, (111), at chemical potentials midway between those of the film's equilibria with its two neighbouring solids.", "dft": "Plane-wave PAW DFT in our DFT code. Each adsorbed fragment and each step was calculated alone on a slab about 11 to 14 Å wide. Learned potentials proposed poses and paths, and rev-vdW-DF2 gave the structures and the adsorbates' harmonic vibrations. r²SCAN+rVV10, optB88-vdW and RPBE are single points on those. optB88-vdW is close kin to rev-vdW-DF2, so their agreement shows little. RPBE has no dispersion, and can leave a molecule unbound on those structures, which acts as a false barrier to its landing, so its kinetics means little for bulky precursors.", "network": "The steps were listed by rule: the loss of each ligand, the scissions of small fragments, chosen transfers of H and of ligands, and the ways to volatile products. A step outside that list may be faster. A metal complex or silane that any of our cycles doses is taken only in the pose in which it lands, even where a step makes it on the face. Some have a form that is lower by 0.2 to about 2 eV, so such a step can be far too slow. A larger ligand breaks down only by the one or two routes that a rough search with the learned potential PET-MAD found easiest, and takes H in one order. That choice matters: for one Ru precursor, adding other cycles' carbon fragments cut the growth 7 to 600 times, and the precursor's own deposition thousands of times.", "rates": "Harmonic transition-state theory, on the adsorbates' own modes less a saddle's lowest, with those under 50 cm⁻¹ raised to that, and ideal gases with their full entropy. There's no tunnelling, and equivalent paths count once. Diffusion and a molecule's landing in its adsorbed state are assumed to have no barrier. An atom joins or leaves a solid, with no barrier, as a bare adatom. On a flat face a lone one usually lies well above the solid, so the last ligand may leave more easily at a real step or island. A metal atom can also do so with one of the face's O, as at a kink, and in a further run with one halogen. Either can give etching, which may or may not be real. Where DFT's layers of a compound film's own elements, or of Al or Zn, gather into islands, atoms also pass straight between those and the solids, which can speed etching as well as growth, though a step's values are a lone adatom's. Other atoms first have to leave theirs.", "simulation": "Our own mean-field rate equations, with 15 sites a nm² and nothing fitted to measurements, ran from the clean face for up to 100 cycles. Residues can go on building up for thousands, so even a growth that isn't marked as still changing may later fall, or stop. By-products never return, one with a metal, Si or B but no C or H leaves no faster than its vapour pressure in that functional allows (where it isn't also a reactant, and the calculated solids and 100 Pa of O2 can make it up; RPBE's is often many powers of ten above the others', and can give false etching), and the face keeps its structure. In a cycle, residues stay on top and block the face, and a solid that their chemical potentials favour is only noted. The precursor was also run by itself, on the steps that all its cycles on this face share, and once more with its metal's carbides, nitrides, oxides and phosphides free to grow and one atomic layer of the film within reach. Any carbon of its own can also become graphite, with no barrier, in a third such run, and in no other. In those three its own O, and its N except on a nitride, are crowded as its other fragments are. No other solid has a surface of its own, so the model can miss the growth of an oxide that ends a real window. The cycles ended sooner only where they repeated exactly, or were very slow to integrate. Any others are marked as still changing if their deposit varied by over 5% plus 0.005 atoms a nm² in the last 30, unless they swing. A swing's mean can depend on the time steps. The metal and each calculated compound of the film's two elements can grow, with no barrier to nucleation or to mixing, though a bare metal atom reaches a compound only through its pure solid, and one atomic layer of the earlier film can react in each cycle, or in the whole of a reactant's run by itself. Many windows rest on that depth. Si or B that nothing takes up stays adsorbed, so its dose limits itself by assumption. Bare foreign adatoms that are under 1e-20 a site name no solid, unless the face also holds islands of them, or bare carbon chains.", "crowding": "A fragment's binding weakens as in DFT's layers of it, or of one with the same two or more atoms other than H, and steeply beyond the densest, which a small cell can make too sharp for a large ligand. Any other, and NH3, is raised by the layer's spreading pressure times its van der Waals footprint, and if it's volatile by at most its binding. Any attraction in DFT's layers is left out, unless single atoms gather into islands. A gas with a calculated vapour pressure counts as volatile above 1e-4 Pa, a sharp switch that can itself start or stop the growth. Only this cycle's own layers lend their curves, so another cycle on this face may crowd the same fragment differently. A molecule that may lie on top of the layer takes almost no room, so one that evaporates slowly can pile up past a layer. A metal complex's saddle is raised as its reactants are, and any other by the mean of its two sides. There are no hydrogen bonds between unlike species, so NH3 and H2O are hindered too much. In 5678 of our rev-vdW-DF2 calculations of a fragment or a saddle in a layer of another, made after this rule was chosen, the mean rise was 0.52 eV, and 0.80 eV by this rule, whose mean error was 0.50 eV (77% of the rises' mean size). 40% of those layers were of O, CO, Cl or F, and 75% on pure metals. A full layer can jam, since a step's products need their whole size in it, which can give a false lack of growth. Growth can be very sensitive to those sizes: making one residue 7% smaller cut one cycle's a hundredfold, and giving fragments that differ only in H their own sizes, in place of one, moved some onsets by over 200 K, in several functionals alike. The model also assumes that H crowds only H, that bare metal atoms crowd only each other, that a co-reactant's own O, N, halogen, Si, B, Al or Zn species crowd only each other (but for O beside a halide or oxide precursor), and that all the rest crowd each other. In DFT's layers those groups do crowd each other. The assumption stands in for a real layer's defects and for reactions on top of it, so the groups' amounts can add up to more than a real face holds. One further run has a single group. Where a layer was calculated in two cells, and its lone fragment binds more strongly in the wider one than in the narrower, that gain is left out, as is any smaller repulsion."}, "checks_against_measurements": ["This model missed our pass mark against published processes (70% of each outcome right, and temperatures within 50 K, better than guessing their median and 75% in order). So did an earlier version, whose cases guided its changes. It ran at its own doses, on flat faces, and is fitted to no case, but wasn't built blind to any. Growth counted, self-limited or not, at any temperature that the paper tried, unless one foreign solid stayed favoured. The figures are rev-vdW-DF2's. Its new cases are too few for a pass. Of 6 processes that grew the metal, it grew it in 3, but all of those are just old cases with one more dose. In 6 that grew an oxide or a nitride, it grew no metal, but nothing else either. For 7 precursors, its temperatures of decomposition were a mean 219 K from the published ones (42% of the absolute temperature; +162 K with its sign), or 120 K (23%; +40 K) if their carbon can become graphite, against 85 K for guessing their median. Many of the published ones are only upper bounds, and one is disputed. On the old cases, which are no test of the changes, it grew the metal in 19 of the 24 that did (RPBE in 4, and rev-vdW-DF2 in 2 if every adsorbate crowds every other), and wrongly in 3 of the 11 that didn't. It was off by 78 K (16%; +58 K) in 18 lowest reported temperatures of growth, against 47 K for guessing, and by 267 K (50%; +255 K) in 8 of decomposition, or 126 K (24%; +37 K) with graphite, against 86 K. Temperatures outside 50 to 650 °C count as those ends, and without graphite 9 of the 15 precursors didn't decompose below 650 °C. Most of the processes that grew the metal burn the ligands of Ru, Rh or Ir, and none confirms the model's growth from a chloride, or of a silicide or an aluminide.", "The model also missed our pass mark on published processes for Co, Cu, Ni, Pt, W and four nitrides, with no silicide or aluminide among them. They were listed beforehand, but the model was then changed after runs on closely related cycles, and a few weren't calculated. In rev-vdW-DF2 it grew the metal in 13 of 15 that did (7 if every adsorbate crowds every other, and 4 in RPBE), though two of those were only a Cu precursor's own decomposition. The count stayed at 13 until more of nitrogen's steps were added, which made it 14, but that came after these results had been seen, so the gain is no test. It grew the metal in just 2 of 12 more that had been set aside as poorer tests. It grew a conducting nitride in 2 of 10 that did, and only from 450 °C. Of 28 that gave an oxide, another nitride or nothing, it wrongly grew the conductor in 11 (4 with that crowding), and nothing in 14. With O₂ or O₃ as the only co-reactant, all 12 processes of Co, Cu, Ni and W really gave oxides, but it gave the metal in 7. It was off by a mean 122 K (23% of the absolute temperature; +89 K with its sign) in 11 lowest reported temperatures of growth, most of all on the nitrides, against 79 K for guessing their median. In 11 temperatures of decomposition, many only bounds and none on Cu or Ni, it was off by 264 K (51%; +264 K), or 135 K (26%; +84 K) with graphite, against 66 K. Those figures count as 650 °C the 2 that didn't grow below that, and the 7 that didn't decompose (1 with graphite).", "Against the tabulated enthalpies of 26 whole reactions of 12 precursors (halides, carbonyls and RuO₄), for each molecule of precursor, the mean absolute error was 1.57 eV (47% of the mean size) in rev-vdW-DF2, 1.59 (47%) in r²SCAN+rVV10, 1.94 (57%) in optB88-vdW and 1.76 (52%) in RPBE. Every one was too far uphill in every method, so the methods' spread doesn't show this error. VASP repeated three of them in all but RPBE, and was a further 0.05 to 0.36 eV uphill (2% to 13% of the error). In rev-vdW-DF2, 93 differences between them of over 0.3 eV (5.1 on average) were 15% off, and 95% had the right sign. So rev-vdW-DF2 missed our pass mark (0.5 eV and 15%). For 3 that burn two precursors' ligands, the mean absolute error was 5.53 eV (8.9% of the mean size) in rev-vdW-DF2, 4.46 (7.1%) in r²SCAN+rVV10, 5.67 (9.1%) in optB88-vdW and 4.88 (7.8%) in RPBE. So rev-vdW-DF2 missed our pass mark (the same).", "Against 15 barriers of small molecules on Ru, Rh, Ir and NiAl, derived from measurements (three are those of functionals that match molecular beams, one of them RPBE), the mean absolute error was 0.41 eV (46% of the mean size) in rev-vdW-DF2, 0.50 (55%) in r²SCAN+rVV10, 0.35 (39%) in optB88-vdW and 0.16 (18%) in RPBE. On average rev-vdW-DF2 put the 7 from the gas 0.56 eV (77%) too low, the 5 splittings on the surface 0.29 eV (31%) too low and the 3 recombinations 0.28 eV (22%) too high. In rev-vdW-DF2, 29 differences between them of over 0.2 eV (0.87 on average) were 58% off, and 86% had the right sign. So rev-vdW-DF2 missed our pass mark (0.2 eV and 25%, with differences under 50% off and 85% right in sign). RPBE met it. Trends between faces are barely tested. No measured case had a halogen, a precursor or a large ligand, or was on Mo or a silicide.", "Against 9 binding energies of H, O and small molecules on Ru, Rh and Ir, derived from measurements, the mean absolute error was 0.33 eV (29% of the mean size) in rev-vdW-DF2, 0.49 (43%) in r²SCAN+rVV10, 0.33 (29%) in optB88-vdW and 0.29 (25%) in RPBE. In rev-vdW-DF2, all of them were too strong. RPBE's error is mostly that of NH₃ and two alkanes, which it binds too weakly or not at all. In rev-vdW-DF2, 7 differences between them of over 0.2 eV (0.61 on average) were 25% off, and 100% had the right sign. So rev-vdW-DF2 missed our pass mark (0.2 eV and 25%, with differences under 50% off and 85% right in sign). Trends between faces are barely tested. No measured case had a halogen, a precursor or a large ligand, or was on Mo or a compound."], "this_network": {"fragments": 83, "steps": {"with a saddle": 130, "with no saddle on their lowest proposed path": 3, "with an estimated top": 1, "dropped, since a fragment of theirs falls apart by itself": 2, "left out for want of a value": 1}, "layers": 18, "left_out": ["SiCl* + H* → HCl* + Si*"]}, "how_steps_are_given": "Each functional's list is the reaction energy and the barrier (electronic, in eV), and log10 of the rate constant per second at 200, 300 and 400 °C. All are for the bare face, and count from reactants that lie apart, so crowding changes them. A rate is the constant times each reactant's coverage, and a landing's is for one site at its dose's pressure. The bonds and the prefactor are rev-vdW-DF2's, and the prefactor goes with the electronic barrier at 300 °C. The lists of fastest steps rank only scissions, chosen transfers and desorption, and not additions or most other reverse steps, which may be faster.", "cycle": {"simulation": "rev-vdW-DF2's at 525 °C", "outcome": "self-limited growth, with solid SiC favoured; the precursor by itself deposits more if its residues can form TiC", "its last cycle's balance for each Ti atom, to two figures, without traces but with side reactions, which an endless supply of gas can make huge": "1.1 Ti(N(CH3)2)2Cl2(g) + 0.96 Si3H8(g) → TiSi2(s) + 0.056 TiCl4(g) + 2 CH3NCH2(g) + 0.88 SiCl2(g) + 0.073 HCN(g) + 4.9 H2(g) + 0.13 HCl(g)", "route": "One closed route along that cycle's net flows, for one unit of TiSi2. Others run beside it, so its net reaction needn't be the balance.", "net": {"reaction": "Ti(N(CH3)2)2Cl2(g) + Si3H8(g) → TiSi2(s) + 2 CH3NCH2(g) + SiCl2(g) + 5 H2(g)", "electronic energy, and free energy at 200, 300 and 400 °C with each gas at 1 bar, in eV": {"rev-vdW-DF2": [3.74, -0.2, -0.9, -1.61], "r²SCAN+rVV10": [4.53, 0.6, -0.1, -0.81], "optB88-vdW": [4.22, 0.28, -0.42, -1.12], "RPBE": [3.75, -0.19, -0.89, -1.59]}, "agreement": "The functionals agree on the sign at 300 °C, where they differ by up to 0.80 eV, or 139% of its mean size.", "by_other_methods": {"about": "Enthalpy at 298 K, partly from measurement. The gases and the solid's free atoms are in each method, in Gaussians, with rev-vdW-DF2's vibrations. The atoms condense by their elements' measured enthalpies of sublimation (CRC Handbook, 2000), and a compound forms from its elements in rev-vdW-DF2. It has no spin–orbit coupling, whose lowering of a heavy atom would put deposition further downhill. No rate or simulation uses it. Against the tabulated enthalpies of 12 reductions of gaseous halides and oxides by H₂, the mean absolute error was 0.46 eV (20% of the mean size) in ωB97M-V, 0.55 (23%) in ωB97M(2) and 0.35 (15%) in CCSD(T). So ωB97M-V missed our pass mark (0.5 eV and 15%). On the 26 reactions by which the slabs' methods were checked, the mean absolute error was 0.72 eV (21% of the mean size) in ωB97M-V, 0.85 (25%) in ωB97M(2) and 0.32 (9.4%) in CCSD(T). On the 3 that burn ligands, the mean absolute error was 1.68 eV (2.7% of the mean size) in ωB97M-V, 1.68 (2.7%) in ωB97M(2) and 0.32 (2.1%) in CCSD(T) (on the 1 that gave a value). No scored case had Rh or Ir.", "enthalpy_at_25_°C_eV": {"CCSD(T)": 3.09, "ωB97M-V": 2.55, "ωB97M(2)": 3.05}}}, "doses": [{"dose": "Ti(N(CH3)2)2Cl2", "sum": "Ti(N(CH3)2)2Cl2(g) + 3 Si* → TiSi2(s) + 2 CH3NCH2(g) + SiCl2(g) + H2(g)", "steps": [{"step": "Ti(N(CH3)2)2Cl2(g) → Ti(N(CH3)2)2Cl2*", "rev-vdW-DF2": [-3.3, 0.0, 3.7, 3.7, 3.7], "r²SCAN+rVV10": [-3.55, 0.0, 3.7, 3.7, 3.7], "optB88-vdW": [-3.34, 0.0, 3.7, 3.7, 3.7], "RPBE": [-0.91, 0.0, 3.7, 2.7, 1.7]}, {"step": "Ti(N(CH3)2)2Cl2* → Ti(N(CH3)2)2Cl* + Cl*", "rev-vdW-DF2": [-0.9, 0.52, 7.9, 8.9, 9.6], "r²SCAN+rVV10": [-0.91, 0.64, 6.6, 7.8, 8.7], "optB88-vdW": [-0.98, 0.49, 8.2, 9.1, 9.7], "RPBE": [-1.3, 0.33, 10.0, 10.6, 11.0], "bonds_at_the_saddle": "Ti–Cl 2.82 Å", "log10_prefactor": 13.4}, {"step": "Ti(N(CH3)2)2Cl* → Ti(N(CH3)2)2* + Cl*", "rev-vdW-DF2": [0.02, 0.93, 4.1, 5.8, 6.9], "r²SCAN+rVV10": [0.1, 1.02, 3.1, 5.0, 6.3], "optB88-vdW": [0.06, 0.95, 3.9, 5.6, 6.8], "RPBE": [-0.01, 0.75, 6.0, 7.4, 8.3], "bonds_at_the_saddle": "Ti–Cl 3.86 Å", "log10_prefactor": 13.9}, {"step": "Ti(N(CH3)2)2* → Ti(CH3NCH2)(N(CH3)2)* + H*", "rev-vdW-DF2": [0.17, 0.48, 8.2, 8.8, 9.3], "r²SCAN+rVV10": [0.2, 0.53, 7.6, 8.3, 8.9], "optB88-vdW": [0.17, 0.55, 7.4, 8.2, 8.8], "RPBE": [0.21, 0.66, 6.2, 7.2, 7.9], "bonds_at_the_saddle": "C–H 1.77 Å", "log10_prefactor": 13.0}, {"step": "Ti(CH3NCH2)(N(CH3)2)* → Ti(N(CH3)2)* + CH3NCH2*", "rev-vdW-DF2": [0.89, 1.59, -4.1, -1.2, 0.8], "r²SCAN+rVV10": [0.96, 1.82, -6.5, -3.2, -0.9], "optB88-vdW": [0.96, 1.65, -4.8, -1.8, 0.3], "RPBE": [1.04, 1.82, -6.5, -3.2, -0.9], "bonds_at_the_saddle": "Ti–N 2.77 Å", "log10_prefactor": 12.8}, {"step": "Ti(N(CH3)2)* → Ti(CH3NCH2)* + H*", "rev-vdW-DF2": [0.27, 0.58, 7.7, 8.6, 9.2], "r²SCAN+rVV10": [0.29, 0.6, 7.5, 8.4, 9.0], "optB88-vdW": [0.28, 0.64, 7.1, 8.0, 8.7], "RPBE": [0.26, 0.63, 7.2, 8.1, 8.8], "bonds_at_the_saddle": "C–H 1.53 Å", "log10_prefactor": 13.7}, {"step": "Ti(CH3NCH2)* → Ti* + CH3NCH2*", "note": "Its lowest proposed path had no saddle. Any further barrier is the height of a pose on that path over the lowest one.", "rev-vdW-DF2": [0.35, 0.7, 5.8, 7.1, 8.1], "r²SCAN+rVV10": [0.35, 0.72, 5.6, 7.0, 8.0], "optB88-vdW": [0.38, 0.69, 5.8, 7.2, 8.2], "RPBE": [0.56, 0.78, 5.0, 6.5, 7.5], "log10_prefactor": 13.3}, {"step": "CH3NCH2* → CH3NCH2(g)", "times": "2", "rev-vdW-DF2": [2.22, 2.22, -4.5, -0.5, 2.2], "r²SCAN+rVV10": [2.39, 2.39, -6.3, -2.0, 0.9], "optB88-vdW": [2.22, 2.22, -4.5, -0.5, 2.2], "RPBE": [1.25, 1.25, 5.9, 8.0, 9.5], "log10_prefactor": 19.0}, {"step": "Cl* + Si* → SiCl*", "rev-vdW-DF2": [1.02, 1.03, 1.0, 3.0, 4.3], "r²SCAN+rVV10": [0.97, 0.98, 1.5, 3.3, 4.6], "optB88-vdW": [1.07, 1.07, 0.5, 2.6, 4.0], "RPBE": [0.91, 0.93, 2.1, 3.8, 5.1], "bonds_at_the_saddle": "Si–Cl 2.11 Å", "log10_prefactor": 12.0}, {"step": "SiCl* + Cl* → SiCl2*", "rev-vdW-DF2": [0.21, 0.23, 9.3, 9.7, 10.0], "r²SCAN+rVV10": [0.21, 0.23, 9.2, 9.7, 10.0], "optB88-vdW": [0.27, 0.27, 8.8, 9.3, 9.7], "RPBE": [0.42, 0.43, 7.2, 8.0, 8.5], "bonds_at_the_saddle": "Si–Cl 2.56 Å", "log10_prefactor": 11.7}, {"step": "SiCl2* → SiCl2(g)", "rev-vdW-DF2": [3.43, 3.43, -18.3, -12.2, -7.9], "r²SCAN+rVV10": [3.86, 3.86, -23.0, -16.0, -11.1], "optB88-vdW": [3.34, 3.34, -17.4, -11.4, -7.2], "RPBE": [2.53, 2.53, -8.8, -4.3, -1.1], "log10_prefactor": 18.0}, {"step": "2 H* → H2*", "rev-vdW-DF2": [0.09, 0.53, 7.7, 8.7, 9.4], "r²SCAN+rVV10": [0.08, 0.51, 8.0, 8.9, 9.5], "optB88-vdW": [0.07, 0.58, 7.2, 8.2, 9.0], "RPBE": [0.02, 0.5, 8.0, 8.9, 9.6], "bonds_at_the_saddle": "H–H 1.12 Å", "log10_prefactor": 13.3}, {"step": "H2* → H2(g)", "rev-vdW-DF2": [0.39, 0.39, 10.4, 10.9, 11.3], "r²SCAN+rVV10": [0.43, 0.43, 9.9, 10.5, 11.0], "optB88-vdW": [0.38, 0.38, 10.4, 11.0, 11.3], "RPBE": [0.17, 0.17, 12.7, 12.8, 12.9], "log10_prefactor": 14.3}, {"step": "Ti* → Ti(s)", "reaction_energy_eV": {"rev-vdW-DF2": -0.28, "r²SCAN+rVV10": -0.21, "optB88-vdW": -0.27, "RPBE": -0.27}}, {"step": "1/2 Ti(s) + Si* → 1/2 TiSi2(s)", "times": "2", "reaction_energy_eV": {"rev-vdW-DF2": -0.21, "r²SCAN+rVV10": -0.22, "optB88-vdW": -0.13, "RPBE": -0.18}}]}, {"dose": "Si3H8", "sum": "Si3H8(g) → 4 H2(g) + 3 Si*", "steps": [{"step": "Si3H8(g) → Si3H8*", "rev-vdW-DF2": [-2.23, 0.0, 4.9, 4.9, 4.8], "r²SCAN+rVV10": [-2.44, 0.0, 4.9, 4.9, 4.8], "optB88-vdW": [-1.89, 0.0, 4.9, 4.9, 4.8], "RPBE": [-0.68, 0.0, 4.9, 4.2, 3.4]}, {"step": "Si3H8* → SiH3SiHSiH3* + H*, with no saddle by assumption", "note": "Many starts of Si3H8* fell apart as they relaxed on the learned potential PET-MAD, so the simulation lets it split and rejoin with no saddle, beside any path that has one. DFT didn't test that.", "reaction_energy_eV": {"rev-vdW-DF2": -0.62, "r²SCAN+rVV10": -0.6, "optB88-vdW": -0.65, "RPBE": -0.61}}, {"step": "SiH3SiHSiH3* → SiH3SiH* + SiH3*", "rev-vdW-DF2": [-0.83, 0.06, 12.2, 12.3, 12.4], "r²SCAN+rVV10": [-0.87, 0.05, 12.3, 12.4, 12.4], "optB88-vdW": [-0.72, 0.06, 12.1, 12.2, 12.3], "RPBE": [-0.83, 0.06, 12.1, 12.2, 12.3], "bonds_at_the_saddle": "Si–Si 2.72 Å", "log10_prefactor": 12.8}, {"step": "SiH3SiH* → SiH3* + SiH*", "rev-vdW-DF2": [-0.61, 0.08, 11.8, 12.0, 12.1], "r²SCAN+rVV10": [-0.71, 0.09, 11.8, 11.9, 12.0], "optB88-vdW": [-0.67, 0.09, 11.8, 11.9, 12.0], "RPBE": [-0.66, 0.12, 11.4, 11.6, 11.8], "bonds_at_the_saddle": "Si–Si 3.07 Å", "log10_prefactor": 12.7}, {"step": "SiH3* → SiH2* + H*", "times": "2", "rev-vdW-DF2": [-0.07, 0.37, 9.9, 10.6, 11.0], "r²SCAN+rVV10": [-0.07, 0.4, 9.7, 10.3, 10.8], "optB88-vdW": [-0.06, 0.36, 10.0, 10.7, 11.1], "RPBE": [-0.03, 0.41, 9.5, 10.2, 10.7], "bonds_at_the_saddle": "Si–H 2.75 Å", "log10_prefactor": 13.8}, {"step": "SiH2* → SiH* + H*", "times": "2", "rev-vdW-DF2": [0.02, 0.31, 10.5, 11.0, 11.4], "r²SCAN+rVV10": [0.13, 0.35, 10.1, 10.7, 11.1], "optB88-vdW": [0.03, 0.34, 10.2, 10.7, 11.2], "RPBE": [0.09, 0.32, 10.4, 10.9, 11.3], "bonds_at_the_saddle": "Si–H 2.15 Å", "log10_prefactor": 13.7}, {"step": "SiH* → Si* + H*", "times": "3", "rev-vdW-DF2": [-0.06, 0.19, 11.5, 11.9, 12.1], "r²SCAN+rVV10": [-0.04, 0.22, 11.2, 11.6, 11.8], "optB88-vdW": [-0.04, 0.22, 11.2, 11.6, 11.8], "RPBE": [-0.04, 0.19, 11.6, 11.9, 12.1], "bonds_at_the_saddle": "Si–H 1.98 Å", "log10_prefactor": 13.5}, {"step": "2 H* → H2*", "times": "4", "values": "as above"}, {"step": "H2* → H2(g)", "times": "4", "values": "as above"}]}]}, "competing_reactions": {"fastest_steps_of_each_reactant_and_ligand": {"Ti(N(CH3)2)2Cl2*": [{"step": "Ti(N(CH3)2)2Cl2* → Ti(N(CH3)2)2Cl* + Cl*", "values": "as above"}, {"step": "Ti(N(CH3)2)2Cl2* → Ti(N(CH3)2)Cl2* + N(CH3)2*", "rev-vdW-DF2": [-0.84, 0.45, 8.0, 8.8, 9.4], "r²SCAN+rVV10": [-0.79, 0.48, 7.7, 8.6, 9.2], "optB88-vdW": [-0.86, 0.45, 8.0, 8.8, 9.4], "RPBE": [-1.3, 0.45, 8.0, 8.8, 9.4], "bonds_at_the_saddle": "Ti–N 2.80 Å", "log10_prefactor": 12.8}, {"step": "Ti(N(CH3)2)2Cl2* → Ti(CH3NCH2)(N(CH3)2)Cl2* + H*", "rev-vdW-DF2": [-0.11, 0.97, 5.2, 6.7, 7.8], "r²SCAN+rVV10": [-0.05, 1.14, 3.3, 5.2, 6.5], "optB88-vdW": [-0.08, 1.02, 4.6, 6.2, 7.4], "RPBE": [0.04, 1.02, 4.7, 6.3, 7.4], "bonds_at_the_saddle": "C–H 2.03 Å", "log10_prefactor": 15.2}, {"step": "Ti(N(CH3)2)2Cl2* → Ti(N(CH3)2)2Cl2(g)", "rev-vdW-DF2": [3.3, 3.3, -12.9, -6.9, -2.7], "r²SCAN+rVV10": [3.55, 3.55, -15.6, -9.2, -4.7], "optB88-vdW": [3.34, 3.34, -13.3, -7.3, -3.0], "RPBE": [0.91, 0.91, 12.6, 13.1, 13.1], "log10_prefactor": 22.1}], "Si3H8*": [{"step": "Si3H8* → SiH3SiH2SiH2* + H*", "rev-vdW-DF2": [-0.61, 0.12, 13.0, 13.1, 13.1], "r²SCAN+rVV10": [-0.5, 0.28, 11.3, 11.7, 12.0], "optB88-vdW": [-0.65, 0.09, 13.0, 13.1, 13.1], "RPBE": [-0.66, 0.11, 13.0, 13.1, 13.1], "bonds_at_the_saddle": "Si–H 1.93 Å", "log10_prefactor": 14.1}, {"step": "Si3H8* → SiH3SiHSiH3* + H*, with no saddle by assumption", "values": "as above"}, {"step": "Si3H8* → SiH3SiHSiH3* + H*", "rev-vdW-DF2": [-0.62, 0.12, 12.1, 12.3, 12.5], "r²SCAN+rVV10": [-0.6, 0.14, 11.9, 12.1, 12.3], "optB88-vdW": [-0.65, 0.11, 12.2, 12.4, 12.6], "RPBE": [-0.61, 0.12, 12.1, 12.3, 12.5], "bonds_at_the_saddle": "Si–H 2.16 Å", "log10_prefactor": 13.4}, {"step": "Si3H8* → Si3H8(g)", "rev-vdW-DF2": [2.23, 2.23, -4.1, 0.1, 3.0], "r²SCAN+rVV10": [2.44, 2.44, -6.4, -1.8, 1.4], "optB88-vdW": [1.89, 1.89, -0.5, 3.1, 5.5], "RPBE": [0.68, 0.68, 12.4, 13.1, 13.1], "log10_prefactor": 19.7}], "N(CH3)2*": [{"step": "N(CH3)2* → CH3NCH2* + H*", "rev-vdW-DF2": [-0.03, 1.08, 1.3, 3.1, 4.3], "r²SCAN+rVV10": [-0.08, 1.05, 1.7, 3.4, 4.6], "optB88-vdW": [0.04, 1.2, 0.1, 2.1, 3.4], "RPBE": [0.3, 1.47, -2.8, -0.4, 1.4], "bonds_at_the_saddle": "C–H 1.64 Å", "log10_prefactor": 12.6}]}, "the_precursor_alone": {"about": "One dose and purge of the precursor on the clean face at 400 °C, in rev-vdW-DF2's simulation.", "gases_given_off_less_taken_up_per_nm2": {"H2(g)": 7.2, "CH3NCH2(g)": 5.1, "Ti(N(CH3)2)2Cl2(g)": -4.7, "HCN(g)": 1.8, "TiCl4(g)": 0.43, "HN(CH3)2(g)": 0.076, "HCl(g)": 0.024}, "left_on_each_nm2": {"TiCl3*": 2.4, "SiN(CH3)2*": 2.3, "Si*": 1.1, "C2*": 0.98, "TiCl2*": 0.27, "N*": 0.091}, "one_of_its_routes": "1/3 TiSi2(s) + Ti(N(CH3)2)2Cl2(g) → 2/3 TiSi(s) + 2/3 TiCl3* + 2 CH3NCH2(g) + H2(g)", "steps": [{"step": "Ti(N(CH3)2)2Cl2(g) → Ti(N(CH3)2)2Cl2*", "values": "as above"}, {"step": "Ti(N(CH3)2)2Cl2* → Ti(N(CH3)2)2Cl* + Cl*", "times": "1/3", "values": "as above"}, {"step": "Ti(N(CH3)2)2Cl2* → Ti(N(CH3)2)Cl2* + N(CH3)2*", "times": "2/3", "values": "as above"}, {"step": "Ti(N(CH3)2)2Cl* → Ti(N(CH3)2)2* + Cl*", "times": "1/3", "values": "as above"}, {"step": "Ti(N(CH3)2)2* → Ti(CH3NCH2)(N(CH3)2)* + H*", "times": "1/3", "values": "as above"}, {"step": "Ti(CH3NCH2)(N(CH3)2)* → Ti(N(CH3)2)* + CH3NCH2*", "times": "1/3", "values": "as above"}, {"step": "Ti(N(CH3)2)Cl2* → TiCl2* + N(CH3)2*", "times": "2/3", "rev-vdW-DF2": [0.22, 1.15, -0.6, 1.6, 3.1], "r²SCAN+rVV10": [0.33, 1.26, -1.8, 0.6, 2.2], "optB88-vdW": [0.21, 1.14, -0.5, 1.6, 3.1], "RPBE": [0.06, 1.25, -1.6, 0.7, 2.3], "bonds_at_the_saddle": "Ti–N 2.90 Å", "log10_prefactor": 11.6}, {"step": "Ti(N(CH3)2)* → Ti(CH3NCH2)* + H*", "times": "1/3", "values": "as above"}, {"step": "Ti(CH3NCH2)* → Ti* + CH3NCH2*", "times": "1/3", "values": "as above"}, {"step": "N(CH3)2* → CH3NCH2* + H*", "times": "4/3", "values": "as above"}, {"step": "CH3NCH2* → CH3NCH2(g)", "times": "2", "values": "as above"}, {"step": "TiCl2* + Cl* → TiCl3*", "times": "2/3", "rev-vdW-DF2": [0.17, 0.89, 2.9, 4.5, 5.7], "r²SCAN+rVV10": [0.11, 0.93, 2.4, 4.1, 5.4], "optB88-vdW": [0.17, 0.94, 2.3, 4.0, 5.3], "RPBE": [0.16, 1.04, 1.3, 3.2, 4.6], "bonds_at_the_saddle": "Ti–Cl 3.29 Å", "log10_prefactor": 12.3}, {"step": "2 H* → H2*", "values": "as above"}, {"step": "H2* → H2(g)", "values": "as above"}, {"step": "Ti* → Ti(s)", "times": "1/3", "values": "as above"}, {"step": "TiSi2(s) → TiSi(s) + Si*", "times": "2/3", "reaction_energy_eV": {"rev-vdW-DF2": -0.51, "r²SCAN+rVV10": -0.6, "optB88-vdW": -0.61, "RPBE": -0.53}}, {"step": "1/2 Ti(s) + Si* → 1/2 TiSi2(s)", "times": "2/3", "values": "as above"}]}, "by_thermodynamics": {"about": "Each reactant's most favourable overall reaction by itself or with the film, whatever its rate, among the calculated solids and this network's gases, by rev-vdW-DF2's free energy at 300 °C.", "Ti(N(CH3)2)2Cl2": {"reaction": "11/6 TiSi2(s) + Ti(N(CH3)2)2Cl2(g) → 11/3 SiC(s) + 1/3 TiC(s) + 2 TiN(s) + 1/2 TiCl4(g) + 6 H2(g)", "electronic energy, and free energy at 200, 300 and 400 °C with each gas at 1 bar, in eV": {"rev-vdW-DF2": [-4.0, -7.86, -8.39, -8.93], "r²SCAN+rVV10": [-4.29, -8.15, -8.68, -9.22], "optB88-vdW": [-4.66, -8.53, -9.05, -9.59], "RPBE": [-1.67, -5.54, -6.07, -6.61]}, "agreement": "The functionals agree on the sign at 300 °C, where they differ by up to 2.98 eV, or 37% of its mean size."}, "Si3H8": {"reaction": "Si3H8(g) → 3 Si(s) + 4 H2(g)", "electronic energy, and free energy at 200, 300 and 400 °C with each gas at 1 bar, in eV": {"rev-vdW-DF2": [-0.87, -2.29, -2.55, -2.82], "r²SCAN+rVV10": [-0.72, -2.15, -2.41, -2.68], "optB88-vdW": [-0.78, -2.2, -2.47, -2.74], "RPBE": [-0.21, -1.63, -1.89, -2.16]}, "agreement": "The functionals agree on the sign at 300 °C, where they differ by up to 0.66 eV, or 28% of its mean size."}}, "decomposition_in_the_gas": {"method": "Single points in Gaussian bases in our DFT code, on PBE0-D3(BJ) structures, for the single steps that a search with the learned potential OrbMol-v2 found likeliest. Saddles have transition-state theory's rates, and bonds that break without one a ceiling, from rejoining at every collision. The rates are for 10 Pa of the vapour in 100 Pa of N2, and are forward ones alone, so less is lost where the products rejoin. Surfaces, chains and routes of several steps aren't counted, and can be far faster. Against 5 measured rates of silanes' and aluminium alkyls' eliminations at high pressure, the rates were off by a mean factor of 18.1 in ωB97M-V, 19.8 in PBE0-D3(BJ) and 86.0 in r²SCAN-D4. As free-energy barriers, in ωB97M-V, 8 differences between them of over 0.2 eV (0.68 on average) were 29% off, and 100% had the right sign. So ωB97M-V missed our pass mark (tenfold, with differences under 50% off and 85% right in sign). No transition metal's rate was checked, nor the slowing at low pressure. These rates aren't in the simulation.", "Ti(N(CH3)2)2Cl2": {"fastest_at_400_°C": "Ti(N(CH3)2)2Cl2 → Ti(CH3NCH2)Cl2 + HN(CH3)2", "log10 of the calculated channels' forward rate per second at 200, 300 and 400 °C": {"ωB97M-V": [-5.5, -2.4, -0.1], "PBE0-D3(BJ)": [-4.7, -1.2, 0.9], "r²SCAN-D4": [-6.1, -1.7, 0.5], "ωB97M(2)": [-5.4, -2.3, -0.1], "CCSD(T)": [-5.7, -2.2, 0.0]}}, "Si3H8": {"fastest_at_400_°C": "Si3H8 → SiH3SiH + SiH4", "log10 of a ceiling on the calculated channels' forward rate per second at 200, 300 and 400 °C": {"ωB97M-V": [-6.4, -2.3, 0.6], "PBE0-D3(BJ)": [-8.8, -4.2, -1.2], "r²SCAN-D4": [-8.9, -4.2, -1.1], "ωB97M(2)": [-6.9, -2.7, 0.2], "CCSD(T)": [-7.0, -2.7, 0.2]}}}}, "simulated_growth": {"about": "Simulated every 25 °C. Growth is the metal's atoms a nm² in the last cycle, and counts from 0.15. It's unlimited, as in chemical vapour deposition, if it's over 30 or if a dose of the precursor by itself still deposits over a quarter as much after 200 to 1,900 s of it, on the shared steps, which lack any traps or routes that this cycle's add. That deposit may then still be changing, by tenfold or more. What one reactant deposits otherwise is named at about that share, and etching is a net loss of the metal. Such rates assume an endless supply of gas. Self-limited growth needn't be saturated, since the cycle may clear the residues that stop a reactant by itself. A window is where growth is self-limited, the metal's share of the deposit is within 9 at.% of the film's, the precursor doesn't go on depositing with its residues, and no foreign solid is named. One is named only if it's favoured at the end of every dose (in unlimited growth, of the precursor's), among the elements and the incomplete set of compounds, nearly all binary, that were calculated. The face also has to hold over one atom a nm² of each of its foreign elements, even if only in whole ligands, so a solid may be favoured within a window too. Of several, the one that gains most for each of its atoms is named, though another may be more stable. Wherever growth passed those tests as self-limited, up to five cycles were also run with the precursor's dose 100 times as long, and likewise with that of any co-reactant with Al or Zn. The precursor's part of a deposit is its metal, and that co-reactant's is all the rest. Unless that part was then under 4.5 atoms a nm², or under 7.5 times the usual growth, whole runs followed with the dose 10 and 100 times as long, and one that swings gives its mean. A rise from one length to the next is steep if each usual dose's length adds over 0.15 atoms a nm², and over a quarter of the usual growth. Growth doesn't count as self-limited where that part passes 45 atoms a nm² (80 for the precursor on a metal, with a co-reactant of Si or B, or with one of Al or Zn where the precursor alone deposits under 0.15) with or after a steep rise, even if it then levels off. Where the hundredfold dose gave under 45, but over 13.5 and over 22.5 times the usual growth, a dose 1,000 times as long was run too, which counts only if its own rise is steep. All those runs start from the clean face, which a longer dose can poison sooner, so a rise can be missed. The amounts are given up to 400 °C, and not for the further runs. All four functionals put every checked deposition from a halide, a carbonyl or RuO4 too far uphill, by about half of its enthalpy's mean size, so a lack of growth, or etching, may be false even where they agree.", "doubt": "Any metal from the precursor by itself grows at this compound face's rates, though it would soon cover the face, so such growth may be false. The precursor's carbon has no sink in the model's main runs, so any that stays shuts the face, and limits the growth by assumption. A lack of deposition by the precursor alone, or a window's upper end, is therefore no sign that it's stable. In the other limit, if its carbon can also become graphite with no barrier, which may be too easy, the precursor alone first goes on depositing at 500 °C in rev-vdW-DF2. Only bare C atoms and chains become graphite, so any other fragments can jam the face, and delay that by over 100 K. ", "rev-vdW-DF2": {"outcomes": {"50 to 475 °C": "no growth of TiSi2, with solid SiC favoured", "500 °C": "no growth of TiSi2, with solid SiC favoured; the precursor by itself deposits more if its residues can form TiC", "525 to 625 °C": "self-limited growth, with solid SiC favoured; the precursor by itself deposits more if its residues can form TiC"}, "°C": [100, 150, 200, 250, 300, 350, 400], "Ti in a cycle": [0, 0, 0, 0, 0.029, 0.096, 0.076], "Si in a cycle": [0, 0, 0, 0.0078, 0.057, 0.19, 0.15], "Ti from the precursor alone, with no sink for its carbon": [0, 0, 0, 0.0061, 0.013, 0, 0], "Ti from the precursor alone, if its residues can form solids, and its carbon graphite, with no barrier": [0, 0, 0, 0.0068, 0.027, 0, 0], "still_changing_in_the_last_cycle": "325 to 450 and 500 to 650 °C", "earlier_cycles_that_did_grow_where_the_last_doesn't,_if_ten_or_more": {"350 °C": 10, "375 °C": 88, "400 °C": 72}, "C left in broken ligands by its first dose": [4.6, 4.8, 7.0, 8.0, 8.1, 7.0, 6.6], "at_400_°C_where_the_cycles_give_no_growth": {"left_on_each_nm2": {"Si*": 14, "C2*": 7.3, "N*": 0.98}, "most_limiting_step": "None was confirmed. Making Ti(N(CH3)2)2Cl2* → Ti(N(CH3)2)2Cl* + Cl* ten times faster both ways raises the growth a few cycles later from 0.066 to 0.11, the most of 36 tried that pile up no residue, but that gain fades. Over the last 20 of 200 more cycles the mean growth is 0.012 with that haste, and 0.012 without. No other step was followed so long."}}, "r²SCAN+rVV10": {"outcomes": {"50 to 550 °C": "no growth of TiSi2, with solid SiC favoured", "575 °C": "no growth of TiSi2, with solid SiC favoured; the precursor by itself deposits more if its residues can form TiC", "600 to 650 °C": "no growth of TiSi2, with solid C favoured; the precursor by itself deposits more if its residues can form TiC"}, "°C": [100, 150, 200, 250, 300, 350, 400], "Ti in a cycle": [0, 0, 0, 0, 0, 0.016, 0.014], "Si in a cycle": [0, 0, 0, 0, 0.0098, 0.032, 0.029], "Ti from the precursor alone, with no sink for its carbon": [0, 0, 0, 0, 0, 0.029, 0.007], "Ti from the precursor alone, if its residues can form solids, and its carbon graphite, with no barrier": [0, 0, 0, 0, 0, 0.024, 0.08], "still_changing_in_the_last_cycle": "375 to 425 and 600 to 650 °C", "C left in broken ligands by its first dose": [4.7, 4.7, 5.2, 7.2, 7.9, 8.0, 7.6], "at_400_°C_where_the_cycles_give_no_growth": {"left_on_each_nm2": {"Si*": 14, "C2*": 6.1, "N*": 3.7}, "most_limiting_step": "None was found within a few cycles, but making CH3NCH2* → CH3NCH2(g) ten times faster both ways helps later. Over the last 20 of 200 more cycles the mean growth is 0.0042 with that haste, and 0.00045 without. No other step was followed so long."}}, "optB88-vdW": {"outcomes": {"50 to 425 °C": "no growth of TiSi2, with solid SiC favoured", "450 to 475 °C": "no growth of TiSi2, with solid C favoured", "500 to 600 °C": "self-limited growth, with solid C favoured", "625 to 650 °C": "growth, with solid C favoured; the deposit rises steeply with a longer dose of Ti(N(CH3)2)2Cl2, to several layers; the precursor by itself deposits more if its residues can form TiC"}, "°C": [100, 150, 200, 250, 300, 350, 400], "Ti in a cycle": [0, 0, 0, 0, 0.015, 0.054, 0.078], "Si in a cycle": [0, 0, 0, 0.0058, 0.03, 0.11, 0.15], "Ti from the precursor alone, with no sink for its carbon": [0, 0, 0, 0, 0.029, 0, 0], "the same if its residues can form solids": [0, 0, 0, 0, 0.024, 0.081, 0.0056], "Ti from the precursor alone, if its residues can form solids, and its carbon graphite, with no barrier": [0, 0, 0, 0, 0.021, 0.051, 0.0056], "still_changing_in_the_last_cycle": "325 to 450 °C", "earlier_cycles_that_did_grow_where_the_last_doesn't,_if_ten_or_more": {"375 °C": 45, "400 °C": 71}, "C left in broken ligands by its first dose": [4.5, 4.8, 7.7, 7.5, 7.5, 7.1, 5.7], "at_400_°C_where_the_cycles_give_no_growth": {"left_on_each_nm2": {"Si*": 14, "C2*": 6.9, "N*": 1.9}, "most_limiting_step": "Ti(CH3NCH2)(N(CH3)2)* → Ti(N(CH3)2)* + CH3NCH2*, in the dose and purge of Ti(N(CH3)2)2Cl2. Its barrier on the bare face is 1.65 eV. Made ten times faster both ways, it raises the growth a few cycles later from 0.062 to 0.11, the most of 31 tried that pile up no residue. Over the last 20 of 200 more cycles the mean growth is 0.019 with that haste, and 0.004 without."}}, "RPBE": {"outcomes": {"50 °C": "no growth of TiSi2", "75 to 275 °C": "no growth of TiSi2, with solid SiC favoured", "300 to 525 °C": "no growth of TiSi2", "550 to 650 °C": "no growth of TiSi2, with solid SiC favoured"}, "°C": [100, 150, 200, 250, 300, 350, 400], "Ti in a cycle": [0, 0, 0, 0, 0, 0.0079, 0.017], "Si in a cycle": [0, 0, 0, 0, 0.0062, 0.016, 0.034], "Ti from the precursor alone, with no sink for its carbon": [0, 0, 0, 0, 0, 0.013, 0.0064], "Ti from the precursor alone, if its residues can form solids, and its carbon graphite, with no barrier": [0, 0, 0, 0, 0, 0.013, 0.0066], "still_changing_in_the_last_cycle": "575 to 650 °C", "C left in broken ligands by its first dose": [1.5, 1.4, 1.2, 1.1, 0.97, 0.81, 0.41], "at_400_°C_where_the_cycles_give_no_growth": {"left_on_each_nm2": {"Si*": 14, "Cl*": 1.3, "C2*": 0.21, "N*": 0.097}, "most_limiting_step": "Ti(N(CH3)2)2Cl2* → Ti(N(CH3)2)2Cl* + Cl*, in the dose and purge of Ti(N(CH3)2)2Cl2. Its barrier on the bare face is 0.33 eV. Made ten times faster both ways, it raises the growth a few cycles later from 0.017 to 0.064, the most of 26 tried that pile up no residue. Over the last 20 of 200 more cycles the mean growth is 0.058 with that haste, and 0.016 without."}}, "rev-vdW-DF2, if every adsorbate crowds every other": {"50 °C": "no growth of TiSi2", "75 °C": "no growth of TiSi2, with solid Si3N4 favoured", "100 to 650 °C": "no growth of TiSi2"}, "rev-vdW-DF2, if a metal atom can join or leave the film with one halogen, as at a kink": {"50 to 425 °C": "no growth of TiSi2, with solid SiC favoured", "450 to 475 °C": "no growth of TiSi2, with solid SiC favoured; the precursor by itself deposits more if its residues can form TiC", "500 °C": "self-limited growth, with solid SiC favoured; the precursor by itself deposits more if its residues can form TiC", "525 to 550 °C": "self-limited growth, with solid C favoured; the precursor by itself deposits more if its residues can form TiC", "575 to 625 °C": "self-limited growth, with solid SiC favoured; the precursor by itself deposits more if its residues can form TiC", "650 °C": "self-limited growth, with solid C favoured; the precursor by itself deposits more if its residues can form TiC"}}, "one_simulated_cycle": {"about": "Cycle 100 of rev-vdW-DF2's simulation at 525 °C, on each nm². Only the largest amounts are given.", "doses": [{"dose": "Ti(N(CH3)2)2Cl2", "gases_given_off_less_taken_up": {"CH3NCH2(g)": 0.4, "H2(g)": 0.22, "Ti(N(CH3)2)2Cl2(g)": -0.21, "SiCl2(g)": 0.17, "HCl(g)": 0.025, "TiCl4(g)": 0.011, "HCN(g)": 0.0059}, "left_after_its_purge": {"Si*": 14, "C2*": 7.3, "N*": 0.77}, "change_in_solids": {"TiSi2(s)": 0.2}}, {"dose": "Si3H8", "gases_given_off_less_taken_up": {"H2(g)": 0.74, "Si3H8(g)": -0.19, "HCN(g)": 0.0084}, "left_after_its_purge": {"Si*": 14, "C2*": 7.3, "N*": 0.76}, "change_in_solids": {}}], "atoms_still_piling_up_in_each_cycle": {"C": 0.0074}}, "simulated_window_up_to_400_°C": {"rev-vdW-DF2": "none", "r²SCAN+rVV10": "none", "optB88-vdW": "none", "RPBE": "none", "agreement": "No functional has one.", "rev-vdW-DF2, if every adsorbate crowds every other": "none", "rev-vdW-DF2, if the steps whose tops weren't found have no barrier": "none", "rev-vdW-DF2, if a metal atom can join or leave the film with one halogen, as at a kink": "none"}}